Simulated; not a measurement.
{"formula": "Zn2SeS", "space_group": "R3m", "property": "electric field gradients and quadrupole couplings", "method": {"name": "r²SCAN", "program": "dft", "known_error": "In our tests on 74 crystals, 83 quadrupole couplings of various elements lay typically 10% from the measured ones, and within 25% four times in five, though small ones can be far off."}, "notes": ["The gradients are for atoms at rest. Vzz is the tensor's principal value of largest size. A coupling is the size of eQVzz/h, for the isotope's tabulated quadrupole moment Q (Stone, IAEA, INDC(NDS)-0833, 2021). A site's number counts its element's sites in the structure's order.", "The remaining notes are on the crystal's structure and ground state.", "The gap in r²SCAN is typically 20 to 30% too narrow, by our tests."], "structure": {"cell": {"a": 3.908, "c": 19.163}, "sites": [["Zn", "3a", 0, 0, 0], ["Zn", "3a", 0, 0, 0.4926], ["Se", "3a", 0, 0, 0.6207], ["S", "3a", 0, 0, 0.1216]], "relaxed_in": "r²SCAN", "starting_structure": "a calculated one from the Materials Project"}, "values": {"sites": {"Zn1": {"Vzz_1e21_V_per_m2": -0.56, "asymmetry": 0.0, "Vzz_axis": "along c (towards a neighbouring S)", "isotope": "67Zn", "quadrupole_coupling_size_MHz": 1.65, "highest_NQR_line_MHz": 0.495}, "Zn2": {"Vzz_1e21_V_per_m2": 0.45, "asymmetry": 0.0, "Vzz_axis": "along c (towards a neighbouring Se)", "isotope": "67Zn", "quadrupole_coupling_size_MHz": 1.33, "highest_NQR_line_MHz": 0.4}, "Se": {"Vzz_1e21_V_per_m2": 2.71, "asymmetry": 0.0}, "S": {"Vzz_1e21_V_per_m2": -1.08, "asymmetry": 0.0, "isotope": "33S", "quadrupole_coupling_size_MHz": 1.81, "highest_NQR_line_MHz": 0.904}}}, "ground_state": {"method": "r²SCAN", "program": "dft", "energy_above_hull_meV_per_atom": 13, "magnetic_order": "none"}, "run_times": {"this_property": ["r²SCAN single point with electric field gradients (4 atoms, 500 k-points): 5 s on 4 vCPUs (AMD EPYC)."]}}